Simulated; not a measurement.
{"property": "adsorption energy", "adsorbate": "CO", "adsorbate_name": "carbon monoxide", "adsorbate_formula": "CO", "surface": "bare β-Ga₂O₃(010)", "series": ["Adsorption of light diatomic gases on bare β-Ga₂O₃(010), changing the molecule", "Adsorption of CO on bare oxides, changing the oxide", "Adsorption of CO on β-Ga₂O₃(010), changing how the surface is ended"], "definition": "The energy of the slab with one adsorbate, less those of the relaxed clean slab and the free adsorbate, so that a negative one means binding. It has no zero-point, thermal or spin–orbit term.", "method": "Plane-wave PAW DFT, with a dipole correction and Gaussian smearing of 0.01 eV, extrapolated to none. r²SCAN+rVV10 relaxed the slabs at a cutoff of 570 eV with the Γ point. rev-vdW-DF2, RPBE-D3, HSE06-D3 and ωB97M-V are self-consistent single points on those structures, at 510 eV (570 for ωB97M-V). D3 is the dftd3 library's, with zero damping for RPBE and Becke–Johnson damping for HSE06. The free adsorbate is in a box, at Γ. The DFT code's cutoffs are the middle of a smooth edge, and its single points have its search for lower electronic states. The slab's runs have no spin, and that with the adsorbate was tested for a magnetic state.", "slab": "The slab was cut from the bulk crystal, with 6 planes, of which the lowest 2 are held. Its back is bare and relaxed. Its cell has 48 Ga and 72 O, and one adsorbate on one side, which is 0.73 per nm².", "search": "The learned potential PET-MAD with D3 proposed poses from 80 starts and 24 further moves. DFT took a few steps in 9 trials, and went on to relax 2. The search was for the whole molecule, and didn't look for its reactions, whose products may lie much lower. Starts were put in contact, so a barrier may lie between the gas and a structure here.", "known_errors": "Against 25 measured energies of small molecules on bare MgO, TiO₂ and ZnO, r²SCAN+rVV10 passed our check. It missed them by 0.12 eV on average (20% of their mean), always binding too strongly, and changes between like cases by 0.08 eV (23%). The other methods' errors in the energies were 9% in rev-vdW-DF2, 17% in RPBE-D3, 24% in HSE06-D3 and 19% in ωB97M-V. In 76 adsorptions of molecules on silicon and, less often, its oxide and nitride, mostly weak ones, the mean differences from our values corrected to CCSD(T) were 8% (0.05 eV) for r²SCAN+rVV10, 10% for rev-vdW-DF2, 12% for ωB97M-V, 15% for RPBE-D3 and 17% for HSE06-D3. In 70 random cases, two searches that were at least as thorough as this one differed by over 0.05 eV in five (by up to 1.2 eV, or about 50%), and in a sixth only one of them found a minimum with the molecule whole. So a lower structure is missed in a few per cent or more. In 25 cases, 1.3 to 2 times the area moved the energy by 0.02 eV on average (1%), and 0.19 at most. In 27 cases on nine crystalline faces, a slab half as thick again moved it by 0.01 eV on average (1%) and 0.08 at most, but on rutile TiO₂(110) the thickness moved it by up to 0.3 eV (12%).", "notes": ["The energies here count from a higher, metastable form."], "adsorption_energy_eV": {"r²SCAN+rVV10": -1.5, "rev-vdW-DF2": -1.39, "RPBE-D3": -1.21, "HSE06-D3": -1.52, "ωB97M-V": -1.2}, "agreement": "The 5 functionals agree on the sign. They span 0.32 eV, or 21% of r²SCAN+rVV10's value.", "in_r²SCAN+rVV10": {"geometry": {"about": "A bond here is a distance within 0.4 Å of the sum of two covalent radii, or 0.3 Å with H.", "binding": "Its C is bonded to 1 Ga and 1 O of the surface; its O is bonded to 1 Ga of the surface. Within the slab 2 Ga–O bonds opened and 1 Ga–O bond formed.", "bonds_to_the_surface": {"adsorbate C to surface O (which had bonds to 3 Ga)": {"ang": [1.29], "bond_index_ICOBI": [1.35]}, "adsorbate C to surface Ga (which had bonds to 3 O)": {"ang": [2.02], "bond_index_ICOBI": [0.7]}, "adsorbate O to surface Ga (which had bonds to 3 O)": {"ang": [1.94], "bond_index_ICOBI": [0.48]}}, "height_of_its_lowest_C_over_the_outermost_O_ang": 0.7, "its_most_changed_bonds_free_and_adsorbed_ang": {"C–O": [[1.126, 1.269]]}, "largest_move_in_the_slab_but_for_H_ang": {"Ga": 1.11}, "shortest_distance_to_its_periodic_images_ang": 10.69}, "parts_of_the_energy_eV": {"straining_the_slab": 3.55, "straining_the_adsorbate": 0.9, "joining_the_two_in_those_shapes": -5.95}, "rVV10's_term_within_the_whole_eV": -0.11, "bader_charges_e": {"net_on_the_adsorbate's_atoms": 0.09, "at_its_closest_bonds_before_and_after": {"surface O (which had bonds to 3 Ga)": [-1.25, -1.25], "adsorbate C": [1.21, 1.33], "adsorbate O": [-1.21, -1.24], "surface Ga (which had bonds to 3 O)": [1.85, 1.75]}}, "dipole_of_the_free_adsorbate_debye": 0.18, "shift_of_the_vacuum_level_on_adsorption_eV": 0.07, "vibrations": {"about": "Harmonic and unscaled. The slab is fixed but for atoms bonded to the adsorbate (unless 6.5 or more times as heavy as their partner), so some modes are partly the slab's. The zero-point change is with all of it fixed. The adsorbed list has only modes with over 12% of their kinetic energy on the adsorbate. Modes against the surface are rough, and those under 100 cm⁻¹ aren't listed.", "free_per_cm": [2196], "adsorbed_per_cm": [1415, 1301, 792, 548, 417, 373, 321, 288, 255, 222, 191, 167, 166], "change_of_zero_point_energy_on_adsorption_eV": 0.12}, "other_relaxed_structures": [{"binding": "Its C is bonded to 1 Ga and 1 O of the surface. Within the slab 1 Ga–O bond opened.", "closest_bonds": ["adsorbate C to surface O (which had bonds to 2 Ga), 1.33 Å", "adsorbate C to surface Ga (which had bonds to 4 O), 2.00 Å"], "energy_from_the_same_zero_eV": -0.97}], "structure": {"about": "In Å, from the slab's nearest atom, with z along the outward normal.", "cell_ang": [[11.595, 0.0, 0.0], [-2.913, 11.854, 0.0], [0.0, 0.0, 25.0]], "adsorbate": ["C 0.21 -1.28 0.01", "O -0.74 -2.05 0.35"], "nearest_atoms_of_the_slab": ["O 0.00 0.00 0.00", "Ga -1.31 -3.50 -0.81", "Ga 1.94 -1.99 -0.75", "O -2.67 -0.49 -0.88", "O -1.36 -2.49 -2.40", "O 1.30 -2.52 -2.43", "Ga 0.10 1.58 -1.05", "O 0.08 -4.72 -0.88", "O 3.14 -0.70 -0.82", "Ga -1.74 -0.63 -2.46", "O -2.91 -4.25 -0.65", "O 2.66 -3.84 -0.68", "O 1.35 1.39 -2.42", "O -1.33 1.31 -2.34"]}}, "orbital_levels_from_the_vacuum_eV": {"about": "A thin slab's edges differ from a thick crystal's, and may be those of either face. An empty level within 1.2 eV of the vacuum is left out.", "r²SCAN+rVV10": {"clean_slab_over_the_whole_zone": {"highest_filled": -6.41, "lowest_empty": -4.49}, "free_adsorbate": {"highest_filled": -9.43, "lowest_empty": -1.61}, "with_the_adsorbate_on_the_mesh": {"highest_filled": -6.45, "lowest_empty": -4.5, "shares_of_those_on_the_adsorbate": [0.0, 0.01]}}, "HSE06": {"clean_slab_over_the_whole_zone": {"highest_filled": -7.19, "lowest_empty": -4.08}, "free_adsorbate": {"highest_filled": -10.32}, "with_the_adsorbate_on_the_mesh": {"highest_filled": -7.24, "lowest_empty": -4.12, "shares_of_those_on_the_adsorbate": [0.0, 0.01]}}}, "runs_below": "They are those on the slab with its adsorbate, and any that ran out of memory. The references' had like inputs, and are left out with their warnings. The first steps were stopped after six on purpose, which the DFT code can call a failure.", "run_times": ["search for poses with the learned potential PET-MAD-S 1.6.0 and D3 (122 atoms): 1,077 s on 16 vCPUs (AMD EPYC).", "r²SCAN+rVV10 first steps from several poses in the DFT code, 3 runs (122 atoms): 61 to 374 s each on 8 vCPUs (AMD EPYC).", "r²SCAN+rVV10 forces at displaced structures, for vibrations, in the DFT code (122 atoms): 734 s on 8 vCPUs (AMD EPYC).", "r²SCAN+rVV10 single point, 2 runs (122 atoms): 150 to 240 s each on 8 vCPUs (AMD EPYC).", "rev-vdW-DF2 and RPBE single points (122 atoms): 65 s on 8 vCPUs (AMD EPYC).", "HSE06 single point (122 atoms): 18 s on one H200.", "ωB97M-V single point (122 atoms): 20 s on one H200."]}